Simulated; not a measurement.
{"formula": "La6SbP2Te3", "space_group": "C2/m", "property": "surface energy and work function", "of": {"face": "(0 0 1)", "terminations": ["Sb, with La at 0.98 Å beneath it as cut", "La, with Te at 0.48 Å beneath it as cut"]}, "method": {"name": "r²SCAN+rVV10 on a slab", "program": "dft", "known_error": "In our r²SCAN tests, work functions were 0.2 eV too low on average and up to 0.7 (37 faces of 16 crystals), and five elements' mean surface energies within 21% of measurement; compounds' are untested."}, "notes": ["The surface stress is rough: in our test on one face of a metal, it went from 0.8 to 1.9 N/m with the mesh and the thickness.", "The slab's two sides differ, so its energy and stress are their means, and any pair of numbers is in the order of the terminations.", "The slab is bare and stoichiometric. A learned potential (PET-OMat) chose its cut and starting positions, from which r²SCAN+rVV10 relaxed it, with its middle held. A reconstruction may have been missed, and no other thickness was tried.", "The values leave out spin–orbit coupling."], "structure": {"cell": {"a": 19.641, "b": 4.435, "c": 9.053, "beta": 104.54}, "sites": [["La", "4i", 0.1684, 0, 0.1115], ["La", "4i", 0.1749, 0, 0.566], ["La", "4i", 0.488, 0, 0.7468], ["Sb", "2a", 0, 0, 0], ["P", "4i", 0.3313, 0, 0.6641], ["Te", "2c", 0, 0, 0.5], ["Te", "4i", 0.3374, 0, 0.1667]], "relaxed_in": "r²SCAN+rVV10", "starting_structure": "a calculated one from the Alexandria database", "slab": {"atoms": 24, "thickness_A": 17.5, "surface_cell": {"a": 4.44, "b": 10.07, "gamma": 77.3}}}, "values": {"mean_surface_energy_J_per_m2": 1.28, "work_function_eV": [4.63, 3.15], "mean_tensile_surface_stress_averaged_over_directions_N_per_m": 0.6, "outer_atoms_move_out_from_slab_middle_A": [{"Sb": 0.1}, {"La": -0.23}]}, "ground_state": {"method": "r²SCAN+rVV10", "program": "dft", "energy_above_hull_meV_per_atom": 13, "magnetic_order": "none"}, "notes_on_the_results": {"notes": ["The cut breaks 9.2 La–Te (3.34 Å) and 6.9 La–Sb (3.16 to 3.21 Å) bonds per nm², for the two new faces together.", "Another cut of this face gives 1.16 J/m²."]}, "run_times": {"this_property": ["The learned potential PET-OMat, first guess at the structure, which DFT may not use (12 atoms): 7 s on 4 vCPUs (Intel Xeon).", "The learned potential PET-OMat, screening and relaxations of candidate slabs, 3 runs (at most 112 atoms): from 45 s (1 face) to 3.7 min (16 faces) on 16 vCPUs (AMD EPYC), summing to 5.8 min.", "r²SCAN+rVV10 relaxation in a fixed cell, 4 runs (cell with vacuum): from 70 s (24 atoms, 36 k-points, 4 steps) to 3.1 min (48 atoms, 20 k-points, 4 steps) on 16 vCPUs, summing to 7.6 min.", "r²SCAN+rVV10 single point, 8 runs: from 75 s (12 atoms, 546 k-points) to 3.0 min (48 atoms, 42 k-points, cell with vacuum) on 16 vCPUs (Intel Xeon), summing to 15 min.", "Together these used 7.6 vCPU-hours.", "These runs were for 4 cuts of its faces together."]}}